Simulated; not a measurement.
{"series": "The antiphase boundary on (0 0 1), with a shift of 1/2[1 1 0] in L1₂ crystals", "what_changes": "the crystal", "about": "These values are gathered from the members' own records, and the series may have further members that aren't given here. A pair of members is compared in the methods that have both. The methods disagree on it if two put it in opposite orders, each by more than any stated margin, and it's otherwise too close to tell if one is within that margin. Signs are counted likewise. A percentage is null where the mean size is within the margin. Agreement between methods doesn't show that they're right.", "quantities": [{"quantity": "the fault's energy, in mJ/m²", "methods_and_checks": [{"for": ["Al3Sc", "Ni3Si", "Ni3Ga", "Cu3Pd", "Cu3Pt", "Cu3Au", "Ir3Ta", "Pt3Ti"], "about": "r²SCAN relaxed a member in the DFT code, with plane waves and PAW, and any other functional is a single point on that structure, scaled to its own volume but for HSE06 and TASK. This method missed its check against measurements. On 15 faults in eight ordered metals the median error was 41% (57 mJ/m²), 13 were too high, seven of them twofold or more, and only 52 of 75 pairs were in the right order."}, {"for": ["Ni3Al", "Ni3Fe", "Pt3Co"], "about": "This method missed its check against measurements. On 15 faults in eight ordered metals the median error was 41% (57 mJ/m²), 13 were too high, seven of them twofold or more, and only 52 of 75 pairs were in the right order."}], "members": [{"member": "Al3Sc", "r2SCAN": 372.0, "PBEsol": 338.0, "RPBE": 283.0, "LDA": 376.0}, {"member": "Ni3Al"}, {"member": "Ni3Si", "note": "For 1 of the structures r²SCAN's search found a state with moments on most atoms of an element, of up to 0.2 μB, and up to 0.3 meV an atom lower. The host isn't a magnet, so that was taken as the functional's error, and the state without spin is given.", "r2SCAN": 609.0, "PBEsol": 627.0, "RPBE": 549.0, "LDA": 657.0}, {"member": "Ni3Fe"}, {"member": "Ni3Ga", "r2SCAN": -14.6, "PBEsol": -29.4, "RPBE": -26.1, "LDA": -47.2}, {"member": "Cu3Pd", "r2SCAN": -42.3, "PBEsol": -39.2, "RPBE": -34.7, "LDA": -43.0}, {"member": "Cu3Pt", "r2SCAN": -15.2, "PBEsol": -10.2, "RPBE": -13.8, "LDA": -10.1}, {"member": "Cu3Au", "r2SCAN": 26.7, "PBEsol": 36.9, "RPBE": 16.0, "LDA": 46.6}, {"member": "Ir3Ta", "r2SCAN": 682.0, "PBEsol": 649.0, "RPBE": 596.0, "LDA": 659.0}, {"member": "Pt3Ti", "r2SCAN": -24.1, "PBEsol": -8.5, "RPBE": -17.9, "LDA": -14.7}, {"member": "Pt3Co"}]}]}